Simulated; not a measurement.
{"reaction": "[Zn(H₂O)₆]²⁺ + H₂NSO₃⁻ ⇌ [Zn(H₂NSO₃)(H₂O)₅]⁺ + H₂O", "what": "Binding of H₂NSO₃⁻, to give Zn(II) with 1 × sulfamate, at a net charge of +1", "ligand": {"name": "sulfamate", "as_a_neutral_molecule": "H₃NSO₃", "SMILES_without_its_movable_protons,_and_with_its_donors_numbered": "[O-:1]S([NH2:4])(=[O:2])=[O:3]"}, "about": "An equilibrium in water at 25 °C and infinite dilution, of the sort that decides what wet etches, cleans and polishes dissolve and keep in solution. A complex here has one central atom, and is given in its lowest form found, with whatever number of bound waters that has. Ions and ligands are crossed to fill series, so many of these species would really precipitate, polymerise or react further, or form too slowly to be seen, and none of that is considered.", "series": ["Binding of H₂NSO₃⁻, to give M(II) with 1 × sulfamate, at a net charge of +1", "Binding of L, with a charge of −1, to give Zn(II) with 1 × L, at a net charge of +1", "Binding of H₂NSO₃⁻, to give Zn(II) with n × sulfamate, at a net charge of +2 − n"], "method": {"solvent": "There are two models of the water, both inside a continuum. The fuller one gives each solute 12 explicit outer waters, beyond any that are bound to its centre. The other has no outer waters. The continuum has no hydrogen bonds, and hydrates small or highly charged ions too weakly, so without outer waters a reaction that neutralises charge is often too favourable by many powers of ten.", "structures": "The learned potential OrbMol-v2, with a cheap continuum and corrections from DFT, searched the number of bound waters, the donors, the protons' places, the shape and the conformation. The lowest forms were then relaxed in B3LYP-D4 by PySCF, in C-PCM water with SMD's radii, with def2-SVP on H to F, def2-TZVP on heavier atoms (less the main groups' f functions), and diffuse functions on N, chalcogens and halogens. They were ranked by their free energy in ωB97M-V, the main method, less 8 kJ/mol for each bound water, which is our estimate of its gain from outer waters. The lowest was given outer waters, as were any close second and any likely form with one or two more bound waters, which may last only among outer ones. The lowest of those was then taken, by that method and the potential's vibrations, or by DFT's own where those were in doubt. It's used in every method. The model with no outer waters uses the form from which that cluster was begun, which needn't be its own lowest. Except under its clusters, a species is described below as it is with no outer waters.", "outer_waters": "The learned potential searched about 250 arrangements of the outer waters on that form, and B3LYP-D4 relaxed the whole of the likeliest cluster in which the solute keeps its protons and ligands. Its vibrations are from one-sided differences of DFT's forces, less the potential's estimate of their anharmonic error. A solute X has the chemical potential of X(H₂O)₁₂, less that of (H₂O)₁₂ at a twelfth of the liquid's concentration. One minimum so stands for the liquid's many arrangements. Bound waters may come off as it relaxes, which leaves more than 12 outer ones, and those further ones are subtracted at water's own chemical potential. The solute's conformation isn't searched again among the waters, so it may keep an inner hydrogen bond that they would really open. A free ligand, or an ion with only water's ligands, usually has the mean of two or three independent searches. Any CCSD(T) value with outer waters is ωB97M-V's, plus what CCSD(T) changes in the reaction without them, in which each proton is for this counted as H₃O⁺ less H₂O. There is none if a species has another form among the waters.", "free_energies": "All methods share the terms for nuclear motion: a rigid rotor with B3LYP-D4's unscaled harmonic vibrations, from differences of its forces, with Grimme's free-rotor entropy for modes under about 100 cm⁻¹. Small imaginary wavenumbers, which waters' nearly free turns often give, count as real. The terms include the spin's multiplicity and the symmetry number, which for a complex and its clusters is that of its donors on the nearest ideal polyhedron, halved if it's chiral and its ligand isn't. A linear complex has the whole molecule's, if that is larger. Other forms, conformers and orbital degeneracy aren't counted. Solutes are at 1 mol/L, and water is the pure liquid.", "energies": "Final energies are single points by PySCF, in the def2-TZVPD basis with density fitting, in SMD's continuum of water at 25 °C, with SMD18's radii for Br and I and at least 2 Å for each metal. Elements past Kr have def2's scalar-relativistic core potentials, and there is no other relativity, no spin–orbit coupling and no counterpoise correction. The second continuum is C-PCM, with 1.2 times the van der Waals radii (1.32 Å for H, and at least 2.4 Å for metals) and no surface tensions. The values in a vacuum are on the same structures. There most ions with two or more negative charges don't bind their last electrons, which only the basis holds in. CCSD(T) is a composite estimate of its basis limit in a vacuum, with ωB97M-V's solvation energy added: Hartree–Fock in quadruple zeta, MP2's correlation extrapolated from triple and quadruple zeta (both by PySCF), and Psi4's DLPNO-CCSD(T) less its local MP2 in triple zeta, with its normal cut-offs, but for a tight one on pairs and looser ones on triples. The bases are jun-cc-pV(n+d)Z for H, B to F and Al to Cl, cc-pwCVnZ for the d block, and aug-cc-pwCVnZ less its highest diffuse shell for the heavier p block, with core potentials from Cu on. The d block's outer cores and the heavier p block's d shells are correlated, and other cores are frozen. On 14 small reactions of ours, the local approximation was 0.014 eV (0.6% of their mean size) from canonical CCSD(T) on average, and at most 0.04 eV (3%), and bound every complex a little too weakly.", "water": "With outer waters, a water molecule's chemical potential is the step from (H₂O)₁₂ to (H₂O)₁₃, by the means of about 16 searches of each. Without them, it's that of one molecule in the continuum, at 55.34 mol/L.", "properties": "Charges, spins and Wiberg's bond orders are of ωB97M-V's orbitals in SMD, in intrinsic atomic orbitals that are built on the free atoms' Hartree–Fock orbitals. The frontier levels are that calculation's too, where the lowest empty one is often a diffuse state, and the dipole is about the centre of mass.", "tests": "Of 464 species that were searched again with twice the starts, 13 came out over 14 kJ/mol lower with outer waters, which is 2.5 powers of ten in a constant, and 13 as much higher. The largest fall was 25 kJ/mol. Of 925 searches of outer waters on ions that had several, 1 ended over 25 kJ/mol above their middle one, or the lower of two. Such a stray is left out, but wouldn't be noticed in a complex with a ligand, which nearly always has only one. In 189 reactions with no outer waters, ωB97M-V/def2-QZVPPD was 2.9 kJ/mol from the main method on average (4.2% of their free energies' mean size). In 189 reactions with no outer waters, ωB97M-V by Psi4 was 0.9 kJ/mol from the main method on average (1.3% of their free energies' mean size).", "runs": "The runs below include those on rival forms, whose warnings needn't apply to the forms that are used."}, "doubts": ["Some of these results are doubtful; see the notes after them."], "results": [{"model": "with 12 outer waters", "equation": "[Zn(H₂O)₆]²⁺ + H₂NSO₃⁻ ⇌ [Zn(H₂NSO₃)(H₂O)₅]⁺ + H₂O", "known_error": "Against 553 binding constants that were measured, or follow from measured constants, ωB97M-V's values with 12 outer waters were 2.5 powers of ten off on average (50% of their mean size), with a mean error of +1.8. The other methods' average misses were: PBE0-D3(BJ) 3.3, r²SCAN-D4 2.9, CCSD(T) 2.5 (on 131). Between like-charged cases that differ only in the ion or the ligand, the 2741 changes were off by 67% of their measured mean size, and 92% of the 1754 of a power of ten or more had the right sign. Within one oxidation state, the 2708 changes were off by 67% of their measured mean size, and 92% of the 1736 of a power of ten or more had the right sign. The check of ωB97M-V, whose marks were 2 powers of ten, 50% and 85%, was missed. For the 270 with a ligand that we class, like this one, as binding by one donor, the mean error was +0.3, with a standard deviation of 1.9. For the 137 with this case's charges, the mean error was +1.3, with a standard deviation of 2.0. For the 45 with this ion, the mean error was +2.7, with a standard deviation of 2.1. Too few have this ligand to give an error for those.", "scatter": "Independent searches of one solute's outer waters scatter by about 6 kJ/mol, which here is a standard deviation of about 1.3 in the value.", "log₁₀ K of binding": {"ωB97M-V": 1.7, "PBE0-D3(BJ)": 2.7, "r²SCAN-D4": 1.5, "CCSD(T)": 1.9}, "agreement": "The 4 methods agree in sign, and span 1.2, or 71% of ωB97M-V's value. They share the structures and the model of the water, whose errors aren't in that spread."}, {"model": "with no outer waters", "equation": "[Zn(H₂O)₆]²⁺ + H₂NSO₃⁻ ⇌ [Zn(H₂NSO₃)(H₂O)₅]⁺ + H₂O", "known_error": "Against 553 binding constants that were measured, or follow from measured constants, ωB97M-V's values with no outer waters were 9.3 powers of ten off on average (185% of their mean size), with a mean error of +9.3. The other methods' average misses were: PBE0-D3(BJ) 10.0, r²SCAN-D4 10.1, LC-ωPBE-D3(BJ) 10.4, CCSD(T) 9.1 (on 188). Between like-charged cases that differ only in the ion or the ligand, the 2741 changes were off by 121% of their measured mean size, and 93% of the 1754 of a power of ten or more had the right sign. Within one oxidation state, the 2708 changes were off by 120% of their measured mean size, and 93% of the 1736 of a power of ten or more had the right sign. The check of ωB97M-V, whose marks were 2 powers of ten, 50% and 85%, was missed. For the 270 with a ligand that we class, like this one, as binding by one donor, the mean error was +6.9, with a standard deviation of 5.1. For the 137 with this case's charges, the mean error was +7.7, with a standard deviation of 4.2. For the 45 with this ion, the mean error was +8.0, with a standard deviation of 5.3. Too few have this ligand to give an error for those.", "log₁₀ K of binding": {"ωB97M-V": 1.6, "PBE0-D3(BJ)": 2.9, "r²SCAN-D4": 2.6, "LC-ωPBE-D3(BJ)": 2.4, "CCSD(T)": 1.9}, "agreement": "The 5 methods agree in sign, and span 1.3, or 81% of ωB97M-V's value. They share the structures and the model of the water, whose errors aren't in that spread.", "in_another_continuum": {"ωB97M-V in C-PCM": 4.1}}], "free_energy's_parts_kJ_per_mol": {"ωB97M-V energy in a vacuum": -770.5, "ωB97M-V SMD solvation": 727.8, "B3LYP-D4 nuclear motion, with spin and symmetry": 33.3, "total with no outer waters": -9.4, "ωB97M-V change to the model with outer waters": -0.3, "total with 12 outer waters": -9.7}, "species": [{"species": "[Zn(H₂O)₆]²⁺", "spin": "singlet", "coordination_number": 6, "shape": "octahedral", "bonds_to_the_centre": [{"donor": "H₂O", "B3LYP-D4_lengths_Å": [2.12, 2.12, 2.121, 2.125, 2.128, 2.128], "ωB97M-V_bond_orders": [0.11, 0.11, 0.11, 0.11, 0.11, 0.11]}], "ωB97M-V_charges_e": {"Zn": 1.58, "H₂O, on average": 0.07}, "most_positive_proton": {"on": "O", "ωB97M-V_charge_e": 0.436, "B3LYP-D4_bond_length_Å": 0.971}, "ωB97M-V_levels_eV": {"highest filled": -12.048, "lowest empty": 0.319}, "ωB97M-V_dipole_D": 6.14, "ωB97M-V_SMD_solvation_energy_kJ_per_mol": -912.2, "CCSD_T1_diagnostic": 0.0096, "B3LYP-D4_zero_point_energy_kJ_per_mol": 382.4, "B3LYP-D4_symmetric_stretch_of_the_bonds_to_the_centre_cm⁻¹": 347, "symmetry_number": 24, "searched": {"relaxations by the learned potential": 264, "constitutions ranked by DFT": 9, "forms that DFT began to relax": 6}, "other_forms": [{"form": "[Zn(H₂O)₅]²⁺", "spin": "singlet", "shape": "trigonal bipyramidal", "donors": {"H₂O": 5}, "free_energy_above_it_with_no_outer_waters_kJ_per_mol": {"ωB97M-V": 15.4, "PBE0-D3(BJ)": 12.4, "r²SCAN-D4": 18.5, "LC-ωPBE-D3(BJ)": 10.0}}], "its_clusters_with_outer_waters": [{"hydrogen_bonds_given_to_the_outer_waters": 12, "hydrogen_bonds_taken_from_them": 5, "ωB97M-V_charge_on_them_e": 0.56, "B3LYP-D4_bonds_to_the_centre_Å": {"H₂O": [2.102, 2.126, 2.15, 2.161, 2.169, 2.171]}, "ωB97M-V_chemical_potential_less_that_with_no_outer_waters_kJ_per_mol": -14.2}, {"hydrogen_bonds_given_to_the_outer_waters": 12, "hydrogen_bonds_taken_from_them": 5, "ωB97M-V_charge_on_them_e": 0.54, "B3LYP-D4_bonds_to_the_centre_Å": {"H₂O": [2.125, 2.137, 2.139, 2.141, 2.162, 2.184]}, "ωB97M-V_chemical_potential_less_that_with_no_outer_waters_kJ_per_mol": -15.3}, {"hydrogen_bonds_given_to_the_outer_waters": 11, "hydrogen_bonds_taken_from_them": 4, "ωB97M-V_charge_on_them_e": 0.56, "B3LYP-D4_bonds_to_the_centre_Å": {"H₂O": [2.119, 2.123, 2.126, 2.138, 2.162, 2.198]}, "ωB97M-V_chemical_potential_less_that_with_no_outer_waters_kJ_per_mol": -17.9}]}, {"species": "H₂NSO₃⁻", "spin": "singlet", "most_positive_proton": {"on": "N", "ωB97M-V_charge_e": 0.327, "B3LYP-D4_bond_length_Å": 1.023}, "ωB97M-V_most_negative_donor's_charge_e": -1.08, "ωB97M-V_levels_eV": {"highest filled": -9.889, "lowest empty": 1.047}, "ωB97M-V_dipole_D": 5.49, "ωB97M-V_SMD_solvation_energy_kJ_per_mol": -295.9, "CCSD_T1_diagnostic": 0.0154, "B3LYP-D4_zero_point_energy_kJ_per_mol": 103.3, "symmetry_number": 1, "searched": {"relaxations by the learned potential": 176, "constitutions ranked by DFT": 1, "forms that DFT began to relax": 1}, "its_clusters_with_outer_waters": [{"hydrogen_bonds_given_to_the_outer_waters": 2, "hydrogen_bonds_taken_from_them": 6, "ωB97M-V_charge_on_them_e": -0.24, "ωB97M-V_chemical_potential_less_that_with_no_outer_waters_kJ_per_mol": 7.6}, {"hydrogen_bonds_given_to_the_outer_waters": 2, "hydrogen_bonds_taken_from_them": 6, "ωB97M-V_charge_on_them_e": -0.25, "ωB97M-V_chemical_potential_less_that_with_no_outer_waters_kJ_per_mol": 9.0}, {"hydrogen_bonds_given_to_the_outer_waters": 2, "hydrogen_bonds_taken_from_them": 7, "ωB97M-V_charge_on_them_e": -0.27, "ωB97M-V_chemical_potential_less_that_with_no_outer_waters_kJ_per_mol": 6.2}]}, {"species": "[Zn(H₂NSO₃)(H₂O)₅]⁺", "spin": "singlet", "coordination_number": 6, "shape": "octahedral", "opposite_each_other": ["H₂O and H₂O", "H₂O and H₂O", "H₂O and amide N of H₂NSO₃"], "bonds_to_the_centre": [{"donor": "amide N of H₂NSO₃", "B3LYP-D4_lengths_Å": [2.209], "ωB97M-V_bond_orders": [0.13]}, {"donor": "H₂O", "B3LYP-D4_lengths_Å": [2.124, 2.125, 2.136, 2.136, 2.143], "ωB97M-V_bond_orders": [0.12, 0.12, 0.11, 0.11, 0.11]}], "ωB97M-V_charges_e": {"Zn": 1.56, "H₂NSO₃": -0.79, "H₂O, on average": 0.05}, "most_positive_proton": {"on": "O", "ωB97M-V_charge_e": 0.435, "B3LYP-D4_bond_length_Å": 0.971}, "ωB97M-V_levels_eV": {"highest filled": -10.637, "lowest empty": 0.382}, "ωB97M-V_dipole_D": 22.16, "ωB97M-V_SMD_solvation_energy_kJ_per_mol": -449.4, "CCSD_T1_diagnostic": 0.0124, "B3LYP-D4_zero_point_energy_kJ_per_mol": 434.6, "symmetry_number": 4, "searched": {"relaxations by the learned potential": 220, "constitutions ranked by DFT": 22, "forms that DFT began to relax": 9}, "other_forms": [{"form": "[Zn(H₂NSO₃)(H₂O)₄]⁺", "spin": "singlet", "shape": "trigonal bipyramidal", "donors": {"amide N of H₂NSO₃": 1, "H₂O": 4}, "free_energy_above_it_with_no_outer_waters_kJ_per_mol": {"ωB97M-V": 13.9, "PBE0-D3(BJ)": 11.6, "r²SCAN-D4": 16.3, "LC-ωPBE-D3(BJ)": 9.0}}], "B3LYP-D4_harmonic_wavenumbers_cm⁻¹": "58i 38 73 81 91 104 113 117 124 127 132 137 139 173 184 214 233 270 306 310 330 335 348 353 408 410 425 430 519 534 538 547 553 564 574 575 588 730 783 813 1027 1045 1114 1204 1215 1544 1578 1582 1584 1588 1590 3441 3464 3477 3518 3747 3748 3749 3795 3799 3822 3822 3823", "B3LYP-D4_atoms_Å": "Zn 0.000 0.000 0.000; O -3.985 1.494 -1.819; S -3.002 1.393 -0.757; N -1.722 0.404 -1.324; O -3.477 0.674 0.423; O -2.331 2.655 -0.453; H -2.107 -0.511 -1.588; H -1.338 0.823 -2.179; O 1.645 -0.331 1.321; O 0.177 2.068 0.456; O 1.285 0.274 -1.693; O -1.293 -0.454 1.623; O 0.004 -2.075 -0.505; H 0.017 -2.269 -1.456; H 0.329 2.251 1.397; H -2.183 -0.086 1.414; H 2.416 0.235 1.151; H 1.664 1.167 -1.744; H -1.023 -0.043 2.459; H 2.045 -0.330 -1.731; H -0.757 -2.565 -0.152; H 1.987 -1.240 1.304; H -0.680 2.499 0.232", "its_clusters_with_outer_waters": [{"hydrogen_bonds_given_to_the_outer_waters": 10, "hydrogen_bonds_taken_from_them": 4, "ωB97M-V_charge_on_them_e": 0.44, "B3LYP-D4_bonds_to_the_centre_Å": {"amide N of H₂NSO₃": [2.226], "H₂O": [2.117, 2.121, 2.158, 2.161, 2.174]}, "ωB97M-V_chemical_potential_less_that_with_no_outer_waters_kJ_per_mol": -17.5}], "the_first_cluster's_B3LYP-D4_atoms_Å": "Zn 0.000 0.000 0.000; O -3.875 1.558 -2.033; S -3.016 1.294 -0.880; N -1.607 0.549 -1.439; O -3.596 0.324 0.047; O -2.540 2.517 -0.235; H -1.864 -0.332 -1.916; H -1.174 1.170 -2.155; O 1.487 -0.502 1.421; O 0.024 2.074 0.596; O 1.415 0.361 -1.538; O -1.447 -0.472 1.534; O -0.040 -2.078 -0.640; H -0.594 -2.179 -1.453; H 0.328 2.277 1.522; H -2.337 -0.200 1.217; H 2.184 0.187 1.531; H 1.541 1.327 -1.668; H -1.278 0.006 2.395; H 2.322 -0.006 -1.373; H -0.521 -2.609 0.041; H 1.958 -1.317 1.141; H -0.894 2.408 0.498; O -3.605 -3.313 -0.654; H -2.967 -3.358 0.096; H -3.887 -4.228 -0.803; O 1.050 2.495 3.031; H 1.956 2.231 2.762; H 1.093 3.436 3.328; O 3.333 1.499 1.800; H 4.176 1.275 2.225; H 3.571 2.017 1.014; O -2.998 3.654 -3.696; H -3.113 4.501 -3.238; H -3.412 2.989 -3.105; O -0.948 0.816 3.816; H -0.663 0.222 4.527; H -0.172 1.399 3.632; O -0.528 2.354 -3.461; H 0.108 2.821 -2.881; H -1.303 2.949 -3.559; O 1.349 3.125 -1.542; H 0.935 2.957 -0.663; H 2.081 3.741 -1.396; O 3.888 -0.710 -1.105; H 4.329 -0.203 -0.405; H 3.554 -1.521 -0.656; O -1.634 -3.156 1.292; H -1.616 -2.228 1.631; H -1.407 -3.734 2.035; O -1.995 -2.148 -2.511; H -2.647 -2.639 -1.947; H -2.020 -2.560 -3.387; O 1.002 5.106 3.870; H 1.847 5.465 4.185; H 0.739 5.703 3.151; O 2.511 -2.734 0.109; H 2.681 -3.652 0.367; H 1.628 -2.720 -0.326"}], "notes_on_the_results": {"doubts": ["[Zn(H₂NSO₃)(H₂O)₅]⁺: In a cluster with outer waters: It has an imaginary wavenumber of 142i cm⁻¹, which was counted as real, so it may not be a minimum."]}, "run_times": ["a search by a learned potential (OrbMol-v2, with a cheap continuum), with single points by B3LYP-D4 in C-PCM water in PySCF, 3 runs (3 to 22 atoms): 18 to 226 s each on 8 vCPUs (AMD EPYC).", "relaxation of the likeliest forms by B3LYP-D4 in C-PCM water, in PySCF, 2 runs (19 to 23 atoms): 412 to 929 s each on 8 vCPUs (AMD EPYC).", "a search by a learned potential (OrbMol-v2, with a cheap continuum), with single points and forces by B3LYP-D4 in C-PCM water in PySCF (19 atoms): 164 s on 8 vCPUs (AMD EPYC).", "relaxation of the likeliest forms by B3LYP-D4 in C-PCM water, in PySCF, 2 runs (3 to 7 atoms): 17 to 68 s each on 4 vCPUs (AMD EPYC).", "vibrations by B3LYP-D4 in C-PCM water, in PySCF, 2 runs (3 to 7 atoms): 5 to 59 s each on 4 vCPUs (AMD EPYC).", "def2-TZVPD single points in PySCF, in four functionals in SMD water, and in ωB97M-V also in C-PCM and a vacuum, 9 runs (3 to 23 atoms): 11 to 972 s each on 4 vCPUs (AMD EPYC).", "vibrations by B3LYP-D4 in C-PCM water, in PySCF, 4 runs (16 to 23 atoms): 155 to 688 s each on 16 vCPUs (AMD EPYC).", "a search of outer waters by a learned potential (OrbMol-v2, with a cheap continuum), 7 runs (43 to 59 atoms): 357 to 1,398 s each on 32 vCPUs (AMD EPYC, Intel Xeon).", "relaxation with outer waters by B3LYP-D4 in C-PCM water, in PySCF, 7 runs (43 to 59 atoms): 400 to 1,353 s each on 16 vCPUs (AMD EPYC, Intel Xeon).", "vibrations with outer waters by B3LYP-D4 in C-PCM water, in PySCF, 12 runs (43 to 59 atoms): 1,380 to 2,566 s each on 32 vCPUs (AMD EPYC, Intel Xeon).", "def2-TZVPD single points in PySCF, in three functionals in SMD water, 6 runs (43 to 55 atoms): 456 to 1,275 s each on 16 vCPUs (AMD EPYC, Intel Xeon).", "a search by a learned potential (OrbMol-v2, with a cheap continuum), with single points and forces by B3LYP-D4 in C-PCM water in PySCF (23 atoms): 559 s on 16 vCPUs (AMD EPYC).", "def2-TZVPD single points in PySCF, in three functionals in SMD water (59 atoms): 830 s on 32 vCPUs (AMD EPYC)."]}